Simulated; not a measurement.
{"formula": "FrRh(SO4)2", "space_group": "P-1", "property": "refractive index and optical absorption", "method": {"name": "r²SCAN by independent particles, moved to HSE06's gap, without excitons, local fields, phonons or spin–orbit coupling", "program": "dft", "known_error": "In our tests on 54 crystals with direct gaps over 1.2 eV, it missed the refractive index measured below the gap by 3% on average, while Abbe numbers were about a quarter too high, and absorption near the edge was often only half the measured."}, "notes": ["If this gap lies between the filled and the empty d levels of Rh, excitations within that shell can absorb light far below it.", "The onsets share the error of HSE06's gap. In our tests on 13 compounds of Ru, Rh or Os without moments, to which it gave under 2.3 eV, HSE06's gap was always wider than the measured one, by 0.35 eV on average.", "Coordinates of k are in the reciprocal axes of the conventional cell.", "The remaining notes are on the crystal's structure and ground state.", "Nearly all the compounds of Fr from which the hull is built are copies of like elements' compounds, so a missing competing phase is likelier than usual.", "In our tests on compounds of Rh, Ir, Pd, Pt or Au with oxygen or a halogen, the gap in r²SCAN was typically 30 to 50% narrower than HSE06's, which may itself be too wide."], "structure": {"cell": {"a": 4.806, "b": 4.908, "c": 8.983, "alpha": 74.57, "beta": 78.16, "gamma": 63.66}, "sites": [["Fr", "1a", 0, 0, 0], ["Rh", "1h", 0.5, 0.5, 0.5], ["S", "2i", 0.1776, 0.2203, 0.3258], ["O", "2i", 0.1676, 0.5881, 0.6855], ["O", "2i", 0.2239, 0.8872, 0.3576], ["O", "2i", 0.2746, 0.2678, 0.4589], ["O", "2i", 0.3355, 0.3002, 0.1764]], "relaxed_in": "r²SCAN", "starting_structure": "a guess, made by putting other elements into another crystal's structure, with its cell estimated from like compounds, by learned potentials and a fit to DFT's volumes"}, "values": {"refractive_index_at_long_wavelengths": 1.79, "electronic_permittivity": 3.2, "refractive_index_at_589_nm": 1.83, "refractive_index_at_589_nm_by_polarisation": {"at 17° from c": 1.78, "at 34° from b": 1.82, "at 55° from a": 1.88}, "birefringence_at_long_wavelengths": 0.076, "birefringence_at_589_nm": 0.1, "abbe_number": 25, "onset_of_direct_absorption_at_1_per_μm_eV": 3.81, "onset_above_band_gap_eV": 0.21, "onset_of_direct_absorption_at_10_per_μm_eV": 3.92, "direct_absorption_at_589_nm_per_μm": 0, "efficiency_of_an_ideal_solar_cell_0.5_μm_thick_by_direct_absorption_percent": 0.2}, "ground_state": {"method": "r²SCAN", "program": "dft", "energy_above_hull_meV_per_atom": 0, "magnetic_order": "none"}, "notes_on_the_results": {"notes": ["Every transition is moved up by 1.59 eV, which makes the least direct gap 3.80 eV, as in HSE06. The band gap in HSE06 is 3.60 eV, and without phonons nothing is absorbed between the two.", "The transition across r²SCAN's least direct gap, at the zone-boundary point k = (0.5, 0, 0), is forbidden or nearly so: its Kane energy 2|p|²/m is under 0.01 eV. No transition at that point up to 3.0 eV higher has a mean Kane energy of 1 eV.", "Some polarisation reaches 1 per μm at 3.80 eV, and at 4.28 eV all of them do, a spread of 0.47 eV. The first polarisation lies at 49° from b and the last perpendicular to the ab plane, 89° apart.", "Up to 11 eV, the mean ε₂, smoothed by 0.1 eV, has peaks of 1.2 at 4.4 eV, 4.5 at 5.8 eV and 2.6 at 7.3 eV."]}, "run_times": {"this_property": ["HSE06 single point with band energies (12 atoms, 60 k-points, bands at 9 k-points): 20 s on 16 vCPUs (AMD EPYC).", "r²SCAN single point with independent-particle optics, 2 runs (12 atoms, 108 k-points): 27 s (1 k-point for the optics, 24 empty bands) and 5.4 min (44 empty bands, k·p interpolation between the k-points) on 4 vCPUs (AMD EPYC).", "Together these used 29 vCPU-minutes."]}}